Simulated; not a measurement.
{"formula": "Zr2Zn2Ga", "space_group": "C2/m", "property": "plasma frequency and Fermi velocity", "method": {"name": "r²SCAN", "program": "The DFT code and BoltzTraP2 26.3.1", "known_error": "In our tests on 28 metals, its plasma frequencies missed the measured ones by 13% in the median and were mostly too high, most of all in the magnets Fe and FeSn, at 1.7 and 2.6 times the measured."}, "notes": ["BoltzTraP2 interpolated the bands from 326 irreducible k-points. The sums over the Fermi surface are at 300 K, without spin–orbit coupling. The plasma frequency is Drude's, unscreened. All electrons are taken to have one mean free path λ, which isn't calculated. Correlations that make electrons heavier are left out."], "values": {"plasma_frequency_eV": 2.89, "rms_fermi_velocity_1e5_m_per_s": 3.76, "resistivity_times_mean_free_path_1e-16_ohm_m2": 23.4, "lowest_plasma_frequency_eV": 2.39, "highest_plasma_frequency_eV": 3.42, "resistivity_times_mean_free_path_along_best_axis_1e-16_ohm_m2": 17.5, "resistivity_times_mean_free_path_along_worst_axis_1e-16_ohm_m2": 32.6}, "structure": {"cell": {"a": 10.093, "b": 4.112, "c": 9.643, "beta": 116.59}, "sites": [["Zr", "4i", 0.005, 0, 0.3214], ["Zr", "4i", 0.1815, 0, 0.0923], ["Zn", "4i", 0.3624, 0, 0.4391], ["Zn", "4i", 0.4721, 0, 0.1136], ["Ga", "4i", 0.2774, 0, 0.6678]], "relaxed_in": "r²SCAN", "starting_structure": "a calculated one from the Alexandria database"}, "ground_state": {"method": "r²SCAN", "program": "dft", "energy_above_hull_meV_per_atom": 77, "magnetic_order": "none"}, "notes_on_the_results": {"notes": ["The plasma frequency is 3.42 eV at 5° from c, 2.76 along b and 2.39 at 5° from the normal to the bc plane, with a root mean square of 2.89. On their own k-mesh, these sums have 0.41 states per eV and atom at the Fermi level.", "The resistivity times λ is 17.5 × 10⁻¹⁶ Ω m² at 5° from c, 24.8 along b and 32.6 at 5° from the normal to the bc plane, with a harmonic mean of 23.4."]}, "run_times": {"this_property": ["r²SCAN single point with band energies, 3 runs (10 atoms, 288 k-points): from 8 s (bands at 134 k-points) to 31 s (bands at 320 k-points) on 16 vCPUs, summing to 50 s.", "BoltzTraP2, band interpolation and Boltzmann transport, 2 runs (10 atoms, 8 bands): 3 s (134 irreducible k-points) and 3 s (326 irreducible k-points) on 4 vCPUs (Intel Xeon).", "Together these used 14 vCPU-minutes."]}}